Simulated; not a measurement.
{"formula": "BaIrO3", "space_group": "Pm-3m", "property": "relaxed structure and ground state", "method": {"name": "rev-vdW-DF2", "program": "VASP 6.6.1", "in_general": "The crystal is relaxed with density functional theory in VASP, a plane-wave PAW code, using rev-vdW-DF2, a nonlocal van der Waals functional, with spin. DFT starts from a learned potential's guess (PET-MAD or PET-OMat) where that lies near the starting structure, and from the starting structure too where the guess goes far. A few collinear magnetic orders are tried wherever a moment survives, and the relaxation keeps the starting symmetry unless such an order lowers it. All this is at 0 K, for perfectly ordered crystals, without zero-point energy, spin–orbit coupling or a Hubbard U. VASP gives the energies, forces and stresses, and our own optimiser moves the atoms and the cell, with the stress corrected for the finite cutoff."}, "structure": {"cell": {"a": 4.035}, "sites": [["Ba", "1a", 0, 0, 0], ["Ir", "1b", 0.5, 0.5, 0.5], ["O", "3c", 0, 0.5, 0.5]], "relaxed_in": "rev-vdW-DF2", "starting_structure": "a calculated one from the Materials Project", "before_relaxation": {"space_group": "Pm-3m", "cell": {"a": 4.077}, "sites": [["Ba", "1a", 0, 0, 0], ["Ir", "1b", 0.5, 0.5, 0.5], ["O", "3c", 0, 0.5, 0.5]]}}, "values": {"volume_Å3_per_atom": 13.13, "density_g_per_cm3": 9.55, "formation_energy_eV_per_atom": -1.68, "band_gap_eV": 0.0, "magnetic_order": "none"}, "notes_on_the_results": {"notes": ["Relaxed BaIrO₃: space group Pm-3m, 5 atoms in the primitive cell, 13.13 Å³ per atom, 9.55 g/cm³", "Neighbours: Ba has 12 O at 2.85 Å [BaO₁₂ cuboctahedron]. Ir has 6 O at 2.02 Å [IrO₆ octahedron]. O has 2 Ir at 2.02 Å (180° apart) and 4 Ba at 2.85 Å. The shortest Ba–Ir distance is 3.49 Å.", "Formation energy: −1.680 eV per atom, from bcc Ba (space group Im-3m), fcc Ir (space group Fm-3m) and O₂ molecules.", "Magnetism: no moments.", "This is the lowest state found from five collinear starts. On the structure relaxed from parallel spins, rougher runs with fewer k-points give the states these energies in meV per Ir: no moments, 0; parallel (0.4 μB on Ir), +7.7.", "Band gap (rev-vdW-DF2): none, so it is a metal. The density of states at the Fermi level, averaged over about 0.1 eV, is 0.83 per eV per atom."]}, "run_times": {"this_calculation": ["The learned potential PET-MAD, first guess at the structure, which DFT may not use (5 atoms): 11 s on 4 vCPUs (AMD EPYC).", "VASP, rev-vdW-DF2 single point, 7 runs: from 20 s (5 atoms, 5×5×5 k-mesh, spin-polarised, light settings) to 85 s (5 atoms, 256 k-points, spin-polarised, light settings) on 16 vCPUs, summing to 5.9 min.", "The learned potential PET-OMat, finite-difference Hessian to precondition DFT's relaxation, 2 runs (5 atoms): 8 to 9 s each on 4 vCPUs (AMD EPYC).", "VASP, rev-vdW-DF2 relaxation, 2 runs (5 atoms, 500 k-points, spin-polarised, 3 steps): 88 to 95 s each on 16 vCPUs (Intel Xeon).", "VASP, rev-vdW-DF2 single point with band energies (5 atoms, 686 k-points, bands at 78 k-points): 48 s on 16 vCPUs (Intel Xeon).", "Together these used 2.6 vCPU-hours."]}}